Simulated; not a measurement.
{"formula": "LaMgNi", "space_group": "Pmma", "property": "Bader charges", "method": {"name": "r²SCAN, with Bader's analysis of the density", "program": "our DFT code", "known_error": "In our tests on over 100 crystals, our DFT code's and VASP's mean charges of an element differed by 0.01 e in the median, and by about 0.3 e at most, in perchlorates, where our DFT code's match a calculation with all the electrons."}, "notes": ["Sites are numbered by element in the order of the structure's list, and are given only where an element's atoms differ by 0.05 e or more.", "A Bader charge is not an oxidation state: in a salt it's usually smaller, and in an alloy it also counts how the atoms share the space.", "Our own script averages the atoms' charges, and gives any maximum of the density on a bond between two like atoms of a non-metal or metalloid to those atoms.", "Electrons between the atoms, as in an electride, count as an atom's unless the density has a maximum there."], "values": {"mean_charges_e": {"La": 1.08, "Mg": 1.0, "Ni": -2.08}, "charges_of_unlike_sites_e": {"Mg1": 1.23, "Mg2": 0.88, "Ni1": -2.99, "Ni2": -1.63}, "mean_basin_volumes_Å3": {"La": 25.5, "Mg": 12.2, "Ni": 30.0}}, "structure": {"cell": {"a": 13.353, "b": 3.928, "c": 7.756}, "sites": [["La", "2e", 0.25, 0, 0.1277], ["La", "4i", 0.0403, 0, 0.7732], ["Mg", "2f", 0.25, 0.5, 0.7782], ["Mg", "4j", 0.1344, 0.5, 0.4326], ["Ni", "2e", 0.25, 0, 0.5526], ["Ni", "4j", 0.0924, 0.5, 0.0517]], "relaxed_in": "r²SCAN", "starting_structure": "a calculated one from the Alexandria database"}, "ground_state": {"method": "r²SCAN", "program": "our DFT code", "energy_above_hull_meV_per_atom": 10, "magnetic_order": "none"}, "run_times": {"this_property": ["Our DFT code, r²SCAN single point with Bader charges (18 atoms, 240 k-points): 29 s on 16 vCPUs (Intel Xeon)."]}}